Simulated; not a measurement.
{"formula": "Sc6Pd7Al16", "space_group": "Fm-3m", "property": "surface energy and work function", "of": {"face": "(1 1 0)", "terminations": ["half a plane of Al, with 2 Sc at 0.23 Å beneath it as cut", "half a plane of Al, with Sc2Pd3Al8 at 1.45 Å beneath it as cut"]}, "method": {"name": "r²SCAN on a slab", "program": "dft", "known_error": "In our r²SCAN tests on four faces of Fe and Ni, work functions were 0.25 to 1.0 eV too low, and Fe's mean surface energy matched measurement; other magnets' are untested."}, "notes": ["The slab was started in the crystal's magnetic order, and no other was tried at the face.", "The surface stress is rough: in our test on one face of a metal, it went from 0.8 to 1.9 N/m with the mesh and the thickness.", "The cut leaves half of one plane on each side, and a face that ends in a whole plane can have very different values.", "The cut breaks 13.8 Pd–Al (2.53 to 2.72 Å), 13.8 Sc–Al (2.95 to 3.14 Å), 12.9 Al–Al (2.76 to 2.98 Å), 7.3 Sc–Pd (3.18 Å) and 5.5 Sc–Sc (3.37 Å) bonds per nm², for the two new faces together.", "The slab's two sides differ, so its energy and stress are their means, and any pair of numbers is in the order of the terminations.", "The slab is bare and stoichiometric. A learned potential (PET-OMat) chose its cut and starting positions, from which r²SCAN relaxed it, with its middle held. A reconstruction may have been missed, and no other thickness was tried."], "caution": "The crystal's structure or ground state is in some doubt; see the notes after the results.", "values": {"mean_surface_energy_J_per_m2": 1.5, "work_function_eV": [3.95, 4.29], "mean_tensile_surface_stress_averaged_over_directions_N_per_m": 1.8, "outer_atoms_move_out_from_slab_middle_A": [{"Al": -0.04}, {"Al": -0.12}]}, "structure": {"cell": {"a": 12.408}, "sites": [["Sc", "24e", 0.308, 0, 0], ["Pd", "4a", 0, 0, 0], ["Pd", "24d", 0, 0.25, 0.25], ["Al", "32f", 0.1202, 0.1202, 0.1202], ["Al", "32f", 0.3327, 0.3327, 0.3327]], "relaxed_in": "r²SCAN", "starting_structure": "a calculated one from the Materials Project", "slab": {"atoms": 87, "thickness_A": 13.2, "surface_cell": {"a": 8.77, "b": 12.41, "gamma": 90.0}}}, "ground_state": {"method": "r²SCAN", "program": "dft", "energy_above_hull_meV_per_atom": 6, "magnetic_order": "ferromagnetic", "kind_of_order_is_decided_in_this_method": false}, "notes_on_the_results": {"notes": ["Another cut of this face gives 1.46 J/m², as the mean of its two sides.", "The remaining notes are on the crystal's structure and ground state.", "The magnetic order is undecided, since the lowest states are too close to rank with confidence. DFT often gives a metal weak moments that the real one lacks, so this one's may not be real."]}, "run_times": {"this_property": ["The learned potential PET-OMat, first guess at the structure, which DFT may not use (29 atoms): 9 s on 4 vCPUs (AMD EPYC).", "The learned potential PET-OMat, screening and relaxations of candidate slabs, 4 runs: from 68 s (at most 96 atoms, 4 faces) to 2.4 min (at most 169 atoms, 3 faces) on 16 vCPUs, summing to 7.1 min.", "r²SCAN relaxation in a fixed cell (58 atoms, 25 k-points, spin-polarised, cell with vacuum, 5 steps): 3.5 min on 16 vCPUs (AMD EPYC).", "r²SCAN single point, 4 runs (spin-polarised): from 95 s (29 atoms, 490 k-points) to 6.7 min (58 atoms, 49 k-points, cell with vacuum) on 16 vCPUs, summing to 12 min.", "r²SCAN relaxation in a fixed cell, 3 runs (spin-polarised, cell with vacuum, 5 steps): from 2.4 min (58 atoms, 25 k-points) to 8.9 min (87 atoms, 15 k-points) on 16 vCPUs (AMD EPYC), summing to 16 min.", "r²SCAN single point, 3 runs (spin-polarised, cell with vacuum): from 2.5 min (58 atoms, 49 k-points) to 8.2 min (87 atoms, 35 k-points) on 16 vCPUs (AMD EPYC), summing to 18 min.", "Together these used 15 vCPU-hours.", "These runs were for 4 cuts of its faces together."]}}